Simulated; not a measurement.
{"formula": "C12H20AuF6N4Sb", "space_group": "P-1", "property": "refractive index and optical absorption", "method": {"name": "r²SCAN+rVV10 by independent particles, moved to HSE06's gap, without excitons, local fields, phonons or spin–orbit coupling", "program": "dft", "known_error": "In our tests on three crystals of molecules or rare-gas atoms the refractive index was 6 to 9% too high, partly because their relaxed cells are denser than the measured ones."}, "notes": ["If p, d or f levels of Au and Sb form a band edge, spin–orbit coupling mixes them, which can brighten a weak or forbidden transition, though not one that parity forbids, and can shrink the spread between polarisations.", "The onsets rest on HSE06's gap, which is too narrow in such crystals, and leave out excitons, which lower a real edge and so take back much of that error, or reverse it. In our two tests, that gap lay 0.3 and 0.4 eV above the measured edge of absorption.", "Coordinates of k are in the reciprocal axes of the conventional cell.", "The remaining notes are on the crystal's structure and ground state.", "In a crystal of molecules, the gap in r²SCAN+rVV10 was typically 35 to 45% narrower than by G₀W₀ in our tests."], "caution": "Some of these results are doubtful; see the notes after them.", "values": {"refractive_index_at_long_wavelengths": 1.66, "electronic_permittivity": 2.74, "refractive_index_at_589_nm": 1.68, "refractive_index_at_589_nm_by_polarisation": {"at 17° from a": 1.54, "at 15° from c": 1.74, "at 31° from b": 1.76}, "birefringence_at_long_wavelengths": 0.194, "birefringence_at_589_nm": 0.216, "abbe_number": 34, "onset_of_direct_absorption_at_1_per_μm_eV": 4.44, "onset_above_band_gap_eV": 0.1, "onset_of_direct_absorption_at_10_per_μm_eV": 5.34, "direct_absorption_at_589_nm_per_μm": 0, "efficiency_of_an_ideal_solar_cell_0.5_μm_thick_by_direct_absorption_percent": 0.0}, "structure": {"cell": {"a": 7.155, "b": 7.652, "c": 8.169, "alpha": 87.02, "beta": 82.48, "gamma": 70.91}, "sites": [["N", "2i", 0.1162, 0.7337, 0.9339], ["N", "2i", 0.2014, 0.5958, 0.0399], ["H", "2i", 0.0373, 0.287, 0.4081], ["H", "2i", 0.0004, 0.9115, 0.6636], ["H", "2i", 0.2569, 0.502, 0.2758], ["H", "2i", 0.0346, 0.6934, 0.2643], ["H", "2i", 0.193, 0.7519, 0.5364], ["H", "2i", 0.3095, 0.3742, 0.6946], ["H", "2i", 0.2889, 0.2076, 0.1226], ["H", "2i", 0.2718, 0.7268, 0.2302], ["H", "2i", 0.5043, 0.2723, 0.1134], ["H", "2i", 0.5337, 0.845, 1.0547], ["Au", "1a", 0, 0, 0], ["Sb", "1f", 0.5, 0, 0.5], ["C", "2i", 0.0719, 0.7655, 0.6362], ["C", "2i", 0.1496, 0.6586, 0.7832], ["C", "2i", 0.1901, 0.6324, 0.2134], ["C", "2i", 0.2588, 0.4714, 0.7943], ["C", "2i", 0.2891, 0.4349, 0.9584], ["C", "2i", 0.393, 0.2586, 0.0399], ["F", "2i", 0.2642, 0.0644, 0.6506], ["F", "2i", 0.3634, 0.9471, 0.3351], ["F", "2i", 0.4341, 0.2502, 0.4278]], "relaxed_in": "r²SCAN+rVV10", "starting_structure": "a measured one from the Crystallography Open Database"}, "ground_state": {"method": "r²SCAN+rVV10", "program": "dft", "energy_above_hull_meV_per_atom": 200, "magnetic_order": "none"}, "notes_on_the_results": {"notes": ["Every transition is moved up by 0.87 eV, which makes the least direct gap 4.42 eV, as in HSE06. The band gap in HSE06 is 4.34 eV, and without phonons nothing is absorbed between the two.", "The transition across r²SCAN+rVV10's least direct gap, at the zone-boundary point k = (0.5, 0, 0), is weak: its Kane energy 2|p|²/m is 0.13 eV, as a mean over polarisations. The first transition at that point whose mean Kane energy is 1 eV or more lies 1.07 eV higher.", "Some polarisation reaches 1 per μm at 4.42 eV, and each has done so by 4.95 eV. But they don't all reach it at once until 5.30 eV.", "Up to 11 eV, the mean ε₂, smoothed by 0.1 eV, has 7 peaks, of which the lowest in energy and the most prominent are 3.7 at 5.4 eV, 1.6 at 5.9 eV, 1.9 at 6.3 eV and 2.0 at 8.3 eV.", "Spin–orbit coupling, which is left out, narrows the least direct gap by 0.08 eV, and may move the onsets by as much.", "The remaining notes are on the crystal's structure and ground state.", "Its volume ends 10% smaller than in the measured structure from which it began. The calculation leaves out thermal and zero-point expansion."]}, "run_times": {"this_property": ["HSE06 single point with band energies (44 atoms, 18 k-points, bands at 6 k-points): 37 s on 16 vCPUs (Intel Xeon).", "r²SCAN+rVV10 single point with independent-particle optics (44 atoms, 48 k-points, 186 bands, k·p interpolation between the k-points): 46 s on 16 vCPUs (Intel Xeon).", "r²SCAN+rVV10 single point with independent-particle optics (44 atoms, 48 k-points, 1 k-point for the optics, 66 empty bands): 41 s on 16 vCPUs (Intel Xeon).", "Together these used 33 vCPU-minutes."]}}